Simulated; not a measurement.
{"formula": "CaRhAuSi2", "space_group": "I-4m2", "property": "Bader charges", "method": {"name": "r²SCAN, with Bader's analysis of the density", "program": "our DFT code", "known_error": "In our tests on over 100 crystals, our DFT code's and VASP's mean charges of an element differed by 0.01 e in the median, and by about 0.3 e at most, in perchlorates, where our DFT code's match a calculation with all the electrons."}, "notes": ["A Bader charge is not an oxidation state: in a salt it's usually smaller, and in an alloy it also counts how the atoms share the space.", "Our own script averages the atoms' charges, and gives any maximum of the density on a bond between two like atoms of a non-metal or metalloid to those atoms.", "Electrons between the atoms, as in an electride, count as an atom's unless the density has a maximum there.", "The values leave out spin–orbit coupling."], "structure": {"cell": {"a": 4.189, "c": 10.011}, "sites": [["Ca", "2a", 0, 0, 0], ["Rh", "2c", 0, 0.5, 0.25], ["Au", "2d", 0, 0.5, 0.75], ["Si", "4e", 0, 0, 0.3806]], "relaxed_in": "r²SCAN", "starting_structure": "a calculated one from the Open Quantum Materials Database"}, "values": {"mean_charges_e": {"Ca": 1.42, "Rh": -0.8, "Au": -1.11, "Si": 0.24}, "mean_basin_volumes_Å3": {"Ca": 13.1, "Rh": 20.2, "Au": 22.8, "Si": 15.9}}, "ground_state": {"method": "r²SCAN", "program": "our DFT code", "energy_above_hull_meV_per_atom": 100, "magnetic_order": "none"}, "run_times": {"this_property": ["Our DFT code, r²SCAN single point with Bader charges (5 atoms, 972 k-points): 18 s on 4 vCPUs (AMD EPYC)."]}}